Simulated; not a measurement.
{"formula": "BiScS3", "space_group": "P2_1/m", "property": "band gap's change with temperature", "method": {"name": "the non-adiabatic theory of Allen, Heine and Cardona, with r²SCAN's electrons and harmonic phonons from displaced atoms in a supercell", "program": "VASP 6.6.1, with our DFT code for the Born charges and the electronic permittivity; UPET 0.3.1 for the learned potentials; phonopy 4.13.0 to test the phonons; and our own scripts for the force constants, the longest polar waves and Fröhlich's estimate", "known_error": "In our tests on tetrahedral group IV, III–V and II–VI semiconductors, 12 slopes near 300 K were typically 12% off measurement, mostly too gentle, and 15 zero-point shifts 40% off (most against the values in Miglio et al., arXiv:2011.12765), mostly too large in size, but other crystals may err far more: in LiH the method missed nearly all of the gap's measured fall from 0 to 300 K."}, "notes": ["The phonons were calculated in one supercell, of 120 atoms and with one wave vector for its electrons, and interpolated to a mesh of 12×20×8, with a correction for longer polar waves.", "A broadening of the levels by 20 meV leaves the polar phonons' part of the slope unsure by about 20%, and usually too steep.", "With Bi, spin–orbit coupling can change an edge and its shift.", "Each shift, and each change of the cell, is from the static crystal, whose atoms are at rest. A band edge's shift is positive upward in energy. The edges' wave vectors are the ground state's, and a real or warm crystal may order its valleys otherwise. Excitons, spin–orbit coupling and the phonons' anharmonicity are left out.", "The vibrations are calculated without rVV10, in the cell that was relaxed with it.", "Fröhlich's binding, αħω, is what the field of the polar phonons alone would give a carrier at its band edge, and is only for comparison. Its mass is the square of the mean of √m over directions and over the edge's bands, a polar phonon's energy from the edge.", "A band edge's k is in the reciprocal vectors of the cell that is given.", "The remaining notes are on the crystal's structure and ground state.", "Without spin–orbit coupling, the gap in r²SCAN+rVV10 of a compound of Pb, Bi or Po can be far wider than the real one, as it is in PbTe and Bi₂Te₃.", "With spin–orbit coupling a gap in r²SCAN+rVV10 is usually too narrow, so it needn't be nearer the real one than the gap without."], "caution": "Some of these results are doubtful; see the notes after them.", "values": {"slope_at_300_K_meV_per_K": null, "zero_point_shift_meV": null, "shift_at_300_K_meV": null}, "structure": {"cell": {"a": 6.365, "b": 3.831, "c": 10.6, "beta": 103.85}, "sites": [["Bi", "2e", 0.1316, 0.25, 0.1599], ["Sc", "2e", 0.2622, 0.25, 0.5174], ["S", "2e", 0.5184, 0.25, 0.3557], ["S", "2e", 0.7262, 0.25, 0.9698], ["S", "2e", 0.9536, 0.25, 0.6301]], "relaxed_in": "r²SCAN+rVV10", "starting_structure": "a calculated one from the Alexandria database"}, "ground_state": {"method": "r²SCAN+rVV10", "program": "our DFT code", "energy_above_hull_meV_per_atom": 50, "band_gap_eV": 1.34, "band_gap_with_spin_orbit_eV": 1.05, "magnetic_order": "none"}, "notes_on_the_results": {"notes": ["No value is given.", "In r²SCAN a phonon branch is imaginary or nearly so between the wave vectors that were calculated.", "Either the crystal is close to a distortion or the interpolation fails, and harmonic averages can't be trusted.", "The run's numbers follow all the same, and may be far off.", "At a fixed lattice, zero-point motion moves the valence edge (at a point near k = (0.21, 0, 0.32)) by +64 meV and the conduction edge (at Γ) by −55, and so the gap by −118.", "At 300 K these are +90, −78 and −168 meV.", "For comparison, the long-range field of polar phonons alone would bind a hole by 47 meV (α = 1.4, with ⟨√m⟩² = 0.64 electron masses), and an electron by 53 meV (α = 1.6, with ⟨√m⟩² = 0.8 electron masses).", "That is Fröhlich's αħω, with ε∞ = 8.0, ε₀ = 28.2 and a mean polar phonon of 32 meV.", "The phonons' mean energy is 24 meV.", "The atoms' root mean square displacements along one axis at 0 and 300 K are, in pm: S 5.3 and 10.6; Sc 4.8 and 9.9; Bi 3.8 and 11.9.", "The thermal expansion is left out, since in the learned potential PET-OMAD, which relaxes the structure in place of DFT, some modes change so steeply with strain that the approximation fails by 300 K, as it does near a soft mode or in a very anharmonic crystal.", "Taken at face value it gives a mean linear coefficient of 11.2 × 10⁻⁶/K.", "Without the expansion there are no totals.", "At a fixed lattice, the gap changes by −0.284 meV/K near 300 K.", "None of these shifts is settled.", "Halving that mesh moves the shifts at 0 and 300 K by 12 and 3 meV, and the slope by 0.04 meV/K.", "The valence edge's shift was taken 0.07 Å⁻¹ from it, at the nearest point that the sums' meshes hold, which makes it less sure.", "Some phonons come out imaginary or next to zero from the interpolation, and the imaginary ones are left out.", "In a first supercell, of 40 atoms, a phonon branch came out imaginary or nearly so between the calculated wave vectors, so the run was repeated in one of 120 atoms, whose result this is.", "In the first supercell the gap's shifts at a fixed lattice, at 0 and 300 K, were −117 and −193 meV, with a slope of −0.372 meV/K, and may be far off.", "In VASP's runs for the vibrations, the gap between the wave vectors of the ground state's edges is 1.38 eV before any shift."]}, "run_times": {"this_property": ["Our DFT code, r²SCAN single point (10 atoms, 60 k-points): 9 s on 4 vCPUs (AMD EPYC).", "Our DFT code, r²SCAN DFPT permittivity and Born charges with their ground state (10 atoms, 60 k-points, further k-points of its own for the field's response): 23 s on 16 vCPUs (AMD EPYC).", "The learned potential PET-OMAD, relaxation, and quasi-harmonic phonons in supercells (10-atom unit cell): 1.9 min on 4 vCPUs (AMD EPYC)."]}}